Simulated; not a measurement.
{"formula": "Sr2MgIr2", "space_group": "C2/c", "property": "Mössbauer parameters", "of": {"nucleus": "193Ir"}, "method": {"name": "r²SCAN", "program": "dft", "known_error": "These runs use the DFT code's usual PAW data, as the ground state did."}, "notes": ["The hyperfine field rests on the calculated magnetic order, leaves out its orbital and dipolar parts, which can be as large, and isn't given as a value. It has hardly been tested at this nucleus, and may be several times off.", "Spin–orbit coupling is left out, which can move the gradients at and beside Ir. In our tests it moved some heavy elements' by next to nothing, and Bi's in Bi₂Se₃ by over half.", "The gradients are those of the magnetic state, whose order, uneven filling of the orbitals or slight distortion can give a site a gradient or an asymmetry that the structure's symmetry forbids.", "Where the asymmetry is near 1, the signs and Vzz's axis say little."], "caution": "The crystal's structure or ground state is in some doubt; see the notes after the results.", "values": {"sites": {"Ir": {"isomer_shift_mm_per_s": 1.69, "quadrupole_splitting_mm_per_s": -2.46, "Vzz_1e21_V_per_m2": -13.9, "asymmetry": 0.97, "Vzz_axis": "towards a neighbouring Ir", "contact_hyperfine_field_T": null}}}, "structure": {"cell": {"a": 10.104, "b": 6.019, "c": 8.182, "beta": 102.4}, "sites": [["Sr", "8f", 0.1489, 0.1388, 0.1471], ["Mg", "4e", 0, 0.5905, 0.25], ["Ir", "8f", 0.1419, 0.3507, 0.508]], "relaxed_in": "r²SCAN", "starting_structure": "a calculated one from the Alexandria database"}, "ground_state": {"method": "r²SCAN", "program": "dft", "energy_above_hull_meV_per_atom": 62, "magnetic_order": "ferromagnetic", "kind_of_order_is_decided_in_this_method": false}, "notes_on_the_results": {"notes": ["The parameters are for atoms at rest. Velocities are for the γ ray of 73 keV. The splitting has the sign of eQVzz, for the ground level's tabulated quadrupole moment Q of +751 mb (Stone, IAEA, INDC(NDS)-0833, 2021).", "At Ir the calculation gives a contact hyperfine field of +1.6 T, counted as positive along the crystal's net spin moment.", "By Löwdin's projections in the DFT code, Ir's d orbitals hold 8.33 electrons, and dxy + dx²−y² − (dxz + dyz)/2 − dz² is +0.30, with z along the axis of Vzz. These counts move charge from anions to cations, so they compare only between sites with like neighbours, and to about 0.03 electron. A positive imbalance makes Vzz more positive, but uneven p orbitals, which aren't counted, often outweigh it.", "The isomer shift is against Ir metal, from the density at the nucleus by a straight line that is fitted to the measured shifts of 7 sites. So few sites make the known error itself unsure, and five of them are complex ions, which we calculated in salts of our own choice.", "The remaining notes are on the crystal's structure and ground state.", "Another structure of this formula, one from Alexandria in space group Immm, lies 15 meV per atom below the crystal.", "The magnetic order is undecided, since the lowest states are too close to rank with confidence. DFT often gives a metal weak moments that the real one lacks, so this one's may not be real."]}, "run_times": {"this_property": ["r²SCAN single point with electric field gradients (10 atoms, 1,680 k-points, spin-polarised): 1.8 min on 16 vCPUs (Intel Xeon).", "r²SCAN single point with electric field gradients on a coarser k-mesh as a check (10 atoms, 784 k-points, spin-polarised): 2.5 min on 16 vCPUs (Intel Xeon).", "r²SCAN single point (10 atoms, 384 k-points, spin-polarised): 70 s on 16 vCPUs (Intel Xeon).", "Together these used 87 vCPU-minutes."]}}